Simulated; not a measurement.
{"formula": "Ca2Cu(AsO4)2·2H2O", "space_group": "P2_1/c", "property": "magnetic ground state among collinear orders", "method": {"name": "r²SCAN", "program": "dft", "known_error": "On insulators without a U in our tests, it told rightly whether a magnet has a net moment or is an antiferromagnet in 124 of 135, missed measured ordered moments by 0.4 μB on average, and gave an order to 9 of 22 that really have none. Its competing phases and elements may have used one too. Put on one zero, their energies agreed within 0.13 meV per atom in nine of ten, but about one magnetic run in fifty ended in another state."}, "notes": ["The moments are spins alone, and a site's is that within a sphere whose radius is about 0.4 of its atom's shortest bond.", "A label such as O3 counts that element's sites, in the structure's order."], "caution": "Some of these results are doubtful; see the notes after them.", "structure": {"cell": {"a": 5.887, "b": 12.777, "c": 5.752, "beta": 110.23}, "sites": [["Ca", "4e", 0.4347, 0.1226, 0.7901], ["Cu", "2a", 0, 0, 0], ["H", "4e", 0.0869, 0.2058, 0.0142], ["H", "4e", 0.2855, 0.1431, 0.2169], ["As", "4e", 0.23, 0.6219, 0.0429], ["O", "4e", 0.0435, 0.1764, 0.5239], ["O", "4e", 0.1744, 0.1357, 0.045], ["O", "4e", 0.2403, 0.538, 0.8136], ["O", "4e", 0.3076, 0.5543, 0.3112], ["O", "4e", 0.4539, 0.7065, 0.0467]], "relaxed_in": "r²SCAN", "starting_structure": "a measured one from the Crystallography Open Database"}, "values": {"magnetic_order": "ferromagnetic", "kind_of_order_is_decided_in_this_method": false, "net_moment_μB_per_formula_unit": 1.0, "magnetisation_T": 0.057, "site_moments_μB": {"Cu": 0.72, "O3": 0.06}, "list_of_orders": [{"order": "spins opposed in none of the Cu–Cu pairs at 5.75 Å, all at 5.89 Å and none at 7.01 Å", "energy_meV_per_magnetic_atom": -0.1}, {"order": "spins opposed in none of the Cu–Cu pairs at 5.75 Å, all at 5.89 Å and half at 7.01 Å", "energy_meV_per_magnetic_atom": 0.0}, {"order": "parallel spins", "energy_meV_per_magnetic_atom": 0}, {"order": "spins opposed in none of the Cu–Cu pairs at 5.75 Å, all at 5.89 Å and all at 7.01 Å", "energy_meV_per_magnetic_atom": 0.0}, {"order": "spins opposed in all of the Cu–Cu pairs at 5.75 Å, none at 5.89 Å and half at 7.01 Å", "energy_meV_per_magnetic_atom": 0.6}]}, "ground_state": {"method": "r²SCAN", "program": "dft", "energy_above_hull_meV_per_atom": 0}, "notes_on_the_results": {"notes": ["By their coarse meshes of k-points, the list's energies can be several meV off.", "The lowest orders that were compared lie within 1 meV per magnetic atom of each other, so in this method the crystal would order only below about 10 K, if at all, unless other pairs of spins couple more strongly.", "The magnetic order is undecided, since the lowest states are too close to rank with confidence. One of them has opposed spins and no net moment, and the values are for another.", "This is the lowest state found from nine collinear starts. The list's distances and energies, per Cu, are from rougher runs with fewer k-points, on the structure relaxed from parallel spins. The differences below zero are too small for those runs to tell, and weren't followed up. In the rougher runs, an opposed order at +0.6 meV per Cu has a gap in r²SCAN that is 0.07 eV wider than parallel spins'. The list leaves out further states, from 0.0 up.", "Without a U, the gap in r²SCAN of a compound with moments on an open d shell can be several times too narrow."]}}